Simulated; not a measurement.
{"material": "amorphous Hf₆₀Al₄₀ oxide", "family": "amorphous high-κ oxides", "design": {"base": "Hf", "second": "Al", "second_percent": 40, "third": null, "third_percent": 0, "fourth": null, "fourth_percent": 0, "nitrogen": 0}, "nominal_atomic_percent": {"Al": 14.29, "Hf": 21.43, "O": 64.29}, "method": "One cell of this glass, which learned potentials quenched from the melt and DFT then relaxed. One cell's values scatter about the glass's. Springs kept the hot anions from pairing. So fast a quench leaves more disorder than a real glass has, and the composition may really crystallise or unmix. VASP then calculated the cells in r²SCAN+rVV10 at one k-point, without spin. A cell counts as relaxed if no force is over 0.15 eV/Å. A learned potential proposes how the ions follow a strain or a field, and directions in which it slides are pinned. That can leave one cell's modulus a fifth too high. The moduli are Voigt's averages, an upper bound. Neighbours are counted within 1.32 times the cation's usual distance to its three nearest anions, and their means are over the cations. The mean bond length averages each kind of bond's median. The formation energy is from the elements' crystals and molecules, whose runs had their own cutoff and k-meshes, with no correction. The electrons' responses are plain r²SCAN's. The spectrum is of independent electrons on a finer mesh, with the empty bands raised by HSE06's shift. Tauc's line is fitted where α is 30,000 to 200,000 per cm, and no gap is given where it ends well below the cells' lowest transitions. The index is at 633 nm, from ε∞ in a finite field, with that spectrum's dispersion.", "check_against_measurements": {"summary": "Against measurements on dense films and bulk glasses of oxides and oxynitrides, this method's mean error, and its root-mean-square error in a change, were: density 1% low and 5% (45 cases); Young's modulus 18% low and 21% (29 cases); index 1% high and 3% (34 cases); dielectric constant κ 3% low and 37% (76 cases); Tauc gap 13% low and 23% (31 cases, and 1 with no value). Over amorphous materials of all sorts, they were 1% high and 2% for 50 bond lengths, and 1% high and 13% for 53 coordination numbers. No formation energy or thermal conductivity was compared.", "properties": {"density": {"bar": "met", "least_change_taken_as_resolved": "12%"}, "Young's modulus": {"bar": "missed, with an error in a change of 21% (23% among films), against a bar of 11% and 64% for predicting no change", "least_change_taken_as_resolved": "26%"}, "refractive index": {"bar": "missed, with an error in a change of 4.1% among films, against a bar of 3.5% and 19% for predicting no change", "least_change_taken_as_resolved": "7%"}, "dielectric constant κ": {"bar": "missed, with an error in a change of 37% (45% among films), against a bar of 15% and 90% for predicting no change", "least_change_taken_as_resolved": "57%"}, "Tauc gap": {"bar": "missed, with an error in a change of 23%, against a bar of 9% and 39% for predicting no change", "least_change_taken_as_resolved": "26%"}, "mean bond length": {"bar": "missed, with an error in a change of 2.7% among films, against a bar of 2% and 22% for predicting no change", "least_change_taken_as_resolved": "4%"}, "mean coordination number": {"bar": "missed, with an error in a change of 13% (15% among films), against a bar of 10% and 69% for predicting no change", "least_change_taken_as_resolved": "17%"}}}, "atoms_in_the_cell": {"Al": 14, "Hf": 21, "O": 63}, "density_g_per_cm3": 7.52, "youngs_modulus_gpa": 165.077, "mean_coordination": 5.771, "mean_bond_length_angstrom": 2.016, "formation_energy_ev_per_atom": -3.536, "static_dielectric_constant": 16.486, "refractive_index": 1.961, "tauc_gap_ev": 5.805, "bulk_modulus_gpa": 138.476, "shear_modulus_gpa": 63.427, "electronic_dielectric_constant": 3.752, "hse06_gap_between_levels_at_gamma_ev": 5.776, "failures": [], "structure_from_the_learned_potential": {"cubic_cell_side_angstrom": 10.463, "positions_angstrom": {"Al": [[7.148, 6.843, 6.955], [9.41, 2.881, 3.318], [3.779, 3.777, 3.187], [3.0, 9.382, 1.696], [6.916, 5.837, 9.447], [7.613, 3.503, 0.371], [1.498, 1.81, 2.821], [0.519, 7.354, 2.604], [5.021, 2.807, 10.358], [0.072, 4.304, 5.364], [5.8, 3.507, 7.969], [4.899, 8.547, 10.189], [2.427, 5.729, 4.474], [6.07, 2.507, 2.441]], "Hf": [[8.212, 9.202, 9.123], [10.436, 7.363, 6.457], [4.747, 0.549, 4.338], [2.718, 0.923, 9.957], [7.728, 4.066, 5.751], [8.035, 0.915, 6.25], [4.589, 5.96, 1.162], [2.089, 9.453, 4.816], [2.369, 2.32, 5.824], [8.495, 8.629, 4.03], [0.74, 7.546, 9.587], [0.828, 10.416, 7.806], [5.029, 0.349, 7.443], [1.151, 4.691, 1.258], [10.428, 10.334, 0.965], [2.668, 4.591, 8.77], [3.681, 7.78, 7.08], [10.186, 2.968, 8.522], [7.2, 0.019, 1.295], [8.079, 5.466, 2.541], [5.386, 6.855, 4.242]], "O": [[7.864, 5.324, 0.461], [8.642, 0.392, 10.444], [9.7, 1.251, 7.454], [8.628, 3.025, 9.577], [9.206, 7.08, 2.81], [9.499, 4.0, 6.774], [4.943, 2.593, 3.774], [6.137, 4.083, 9.704], [6.826, 2.646, 6.82], [1.0, 5.752, 5.652], [8.277, 2.309, 4.708], [7.575, 7.34, 8.596], [1.443, 5.919, 3.033], [3.824, 7.851, 1.083], [9.688, 8.591, 10.461], [1.588, 3.335, 7.379], [0.447, 8.199, 4.424], [4.201, 1.694, 6.071], [10.244, 1.503, 2.391], [2.984, 5.242, 0.26], [5.562, 7.226, 6.342], [2.647, 6.64, 8.412], [6.272, 6.378, 2.316], [0.634, 6.613, 0.842], [0.83, 4.139, 9.781], [7.133, 10.37, 7.918], [8.983, 9.977, 5.311], [0.67, 1.256, 9.574], [6.435, 1.954, 0.69], [3.343, 7.126, 5.092], [6.553, 8.428, 3.943], [9.128, 4.628, 4.28], [1.68, 8.562, 6.772], [4.629, 8.97, 8.448], [2.84, 0.607, 8.003], [3.281, 2.811, 10.024], [4.923, 3.737, 1.567], [6.192, 0.722, 2.878], [10.416, 6.424, 8.174], [9.866, 4.151, 1.991], [1.24, 8.905, 2.072], [0.578, 2.875, 4.445], [8.487, 7.215, 5.845], [2.928, 4.032, 4.809], [3.666, 9.431, 3.351], [6.652, 5.335, 4.598], [1.968, 0.643, 1.443], [1.263, 0.495, 5.905], [9.863, 8.951, 7.868], [6.978, 5.145, 7.549], [3.99, 5.595, 3.193], [5.443, 6.716, 9.949], [5.25, 1.877, 8.766], [8.764, 9.763, 2.338], [7.635, 3.344, 2.307], [2.295, 3.293, 2.284], [4.108, 10.171, 0.394], [4.277, 4.31, 7.723], [6.591, 9.069, 0.094], [1.583, 9.4, 9.673], [2.602, 1.089, 4.021], [3.856, 9.596, 5.922], [6.181, 0.214, 5.673]]}}, "structure_relaxed_by_dft": {"cubic_cell_side_angstrom": 10.427, "positions_angstrom": {"Al": [[7.111, 6.821, 6.926], [9.445, 2.932, 3.393], [3.768, 3.771, 3.223], [3.009, 9.372, 1.686], [6.869, 5.812, 9.406], [7.54, 3.508, 0.403], [1.517, 1.83, 2.874], [0.511, 7.332, 2.546], [4.96, 2.789, 10.338], [0.196, 4.156, 5.62], [5.735, 3.473, 7.93], [4.877, 8.514, 10.143], [2.405, 5.699, 4.459], [6.046, 2.505, 2.45]], "Hf": [[8.214, 9.164, 9.128], [10.398, 7.301, 6.406], [4.766, 0.538, 4.331], [2.7, 0.889, 9.877], [7.682, 4.046, 5.723], [8.045, 0.91, 6.21], [4.567, 5.919, 1.134], [2.1, 9.363, 4.743], [2.413, 2.213, 5.896], [8.499, 8.602, 4.013], [0.797, 7.55, 9.494], [0.829, 10.329, 7.71], [5.113, 0.353, 7.393], [1.147, 4.686, 1.257], [10.359, 10.391, 1.024], [2.576, 4.595, 8.697], [3.675, 7.786, 7.037], [10.1, 2.896, 8.546], [7.124, 0.008, 1.295], [8.033, 5.441, 2.593], [5.357, 6.877, 4.186]], "O": [[7.79, 5.313, 0.471], [8.561, 0.412, 0.007], [9.682, 1.198, 7.444], [8.532, 3.005, 9.561], [9.166, 7.064, 2.764], [9.355, 3.951, 6.858], [4.951, 2.605, 3.793], [6.047, 4.077, 9.661], [6.787, 2.597, 6.812], [0.993, 5.724, 5.617], [8.25, 2.282, 4.688], [7.568, 7.298, 8.567], [1.468, 5.929, 2.988], [3.796, 7.826, 1.067], [9.766, 8.67, 10.426], [1.387, 3.469, 7.169], [0.413, 8.151, 4.38], [4.296, 1.687, 6.042], [10.227, 1.555, 2.417], [2.945, 5.238, 0.21], [5.532, 7.216, 6.294], [2.68, 6.631, 8.369], [6.225, 6.393, 2.284], [0.626, 6.608, 0.792], [0.829, 4.026, 9.762], [7.156, 10.329, 7.9], [9.005, 9.884, 5.363], [0.618, 1.142, 9.607], [6.388, 1.953, 0.705], [3.291, 7.156, 5.042], [6.548, 8.435, 3.896], [9.156, 4.577, 4.361], [1.671, 8.511, 6.698], [4.592, 9.008, 8.418], [2.666, 0.936, 7.845], [3.226, 2.788, 9.993], [4.883, 3.73, 1.569], [6.182, 0.736, 2.89], [0.059, 6.329, 8.132], [9.823, 4.183, 2.021], [1.248, 8.906, 2.077], [0.607, 2.813, 4.496], [8.445, 7.169, 5.819], [2.926, 4.006, 4.836], [3.704, 9.387, 3.328], [6.677, 5.368, 4.528], [1.986, 0.665, 1.437], [1.231, 0.428, 5.802], [9.868, 8.821, 7.893], [6.873, 5.124, 7.505], [3.977, 5.582, 3.19], [5.387, 6.703, 9.872], [5.205, 1.833, 8.764], [8.722, 9.781, 2.358], [7.585, 3.365, 2.316], [2.288, 3.309, 2.305], [4.132, 10.157, 0.406], [4.158, 4.174, 7.658], [6.583, 8.991, 0.087], [1.797, 9.327, 9.423], [2.659, 1.096, 4.027], [3.843, 9.599, 5.923], [6.23, 0.154, 5.639]]}}, "run_times": ["melt and quench on the learned potential PET-MAD-S 1.6 (with VASP's single points, to correct its pressure), 6 runs (98 atoms): 2,858 to 6,653 s each on 4 vCPUs (Intel Xeon).", "r²SCAN+rVV10 relaxation in VASP, 6 runs (98 atoms): 214 to 661 s each on 16 vCPUs (AMD EPYC).", "r²SCAN response to a field in VASP, 4 runs (98 atoms): 679 to 1,052 s each on 16 vCPUs (AMD EPYC).", "r²SCAN+rVV10 force constants in VASP, 4 runs (98 atoms): 502 to 835 s each on 16 vCPUs (AMD EPYC, Intel Xeon).", "r²SCAN+rVV10 elastic constants in VASP, 6 runs (98 atoms): 695 to 1,379 s each on 16 vCPUs (AMD EPYC, Intel Xeon).", "HSE06 levels in VASP, 4 runs (98 atoms): 125 to 181 s each on 16 vCPUs (AMD EPYC).", "r²SCAN optical spectrum in VASP, 4 runs (98 atoms): 430 to 531 s each on 16 vCPUs (AMD EPYC)."]}